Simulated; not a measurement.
{"film": "amorphous In–Ga–Zn oxide (In:Ga:Zn = 2:1:3)", "defect": "one H in an oxygen vacancy", "method": "Plane-wave PAW DFT in VASP 6.6.1, with the potentials In_d, Ga_d_GW, Zn, O and H, at 450 eV, in a periodic amorphous cell of about 72 metal atoms, made self-consistent at the one k-point (¼, ¼, ¼). Each run begins with a rough one in PBEsol, which in a charged cell gives a BRMIX warning, as it starts from neutral atoms. Every run is a single point at a structure that r²SCAN relaxed in our DFT code, in a cell that a learned potential had quenched. A defect's structure is a minimum from a search about one site. It needn't be the lowest there, nor its charge the stable one. The cell has one defect for about 100 O, and a uniform background cancels any charge. Its O are matched to the perfect film's by the least movement, which also names any vacant site, and a distance from the defect is from the nearest of that site and its H. r²SCAN and LAK are meta-GGAs, and HSE06 is a screened hybrid. A quadrupole coupling, as NMR sees it, is C_Q = eQV_zz/h, where V_zz is the largest principal value in size of the electric field gradient at the nucleus, with the atoms at rest and no spin. η is that tensor's asymmetry, from 0 to 1, and near 1 the sign of C_Q means little. Q is 2.85783 for ²H, −25.58 for ¹⁷O, 772 for ¹¹⁵In, 107 for ⁷¹Ga and 122 for ⁶⁷Zn, in mb (Pyykkö, Mol. Phys. 116, 1328, 2018), the last good to 8%. The cores are frozen, so their polarisation is left out. The atoms described are any H, any hydroxyl's O, the nearest metal to any H on metal and, where electrons are trapped, the nearby metal or pair of metals whose spheres gain most s electrons in r²SCAN. Beside an H, those must also match the metals that hold the electrons in our DFT code. If that leaves no O or no metal, the most changed one is added, which is that within 4 Å whose 1s level the defect moves most, up or down. In, Ga and Zn count as bonded to O within 2.65, 2.35 and 2.5 Å, and to H within 2.45, 2.2 and 2.25, and H to O within 1.3.", "film's_making": "The film is modelled by 7 cubic, periodic and stoichiometric cells of 162 atoms, with no surface and no hydrogen of their own. A learned potential cooled each from a melt, at 10 K/ps from 1,900 to 700 K, at no pressure. 3 more of this film's cells were dropped for beginning to crystallise. r²SCAN relaxed the cells to zero pressure, though a cube keeps a shear stress of about 1 GPa, and aged them: it put a vacancy (neutral, and +2) or a proton at each O, or a hydride beside each metal atom, relaxed, undid that and relaxed again, and kept any form that was over 0.04 eV lower with no O–O or metal–metal bond. A wider search can still find lower ones. A sputtered or ALD film isn't made so, and its structure may differ.", "known_errors": "Against PySCF's r²SCAN with all electrons in 11 small molecules, the gradients at In, Ga and Zn were on average 10 to 12% too small with the usual potentials, and 2 to 4% with semicore ones, which free the next s and p shells. With either they were about 4% too small at O, and 3% too large at H. In four cells of amorphous InGaZnO₄, semicore potentials raised In's by 10%, Ga's by 9% and Zn's by 4%. No value here is corrected for that. In five defects' cells with the usual potentials, a cutoff of 600 eV or four k-points moved an element's in r²SCAN by under 1% on average. No larger cell was tried, and no second code has repeated a film.", "lab_check": "Against seven measured couplings of Zn, Ga and O in crystalline oxides and hydroxides, r²SCAN's median miss was 20%, which misses our bar of 15%, LAK's 20% and HSE06's 18%. r²SCAN's were 20 to 26% too small at three Ga, 43% at the one Zn, and up to 17% too large at three O. With semicore potentials, which we tried afterwards, its median miss was 18%. We found none at In or H, or in a film.", "series": "Quadrupole couplings: single H atoms in oxygen vacancies in amorphous In–Ga–Zn oxide (In:Ga:Zn = 2:1:3)", "cell": {"name": "cell 4, site 84", "atoms_with_no_defect": "In24 Ga12 Zn36 O90", "side_Å": 12.63, "film's_density_g/cm³": 6.06}, "charge": "+1", "hydrogen_is": "H on metal", "metals_about_the_vacant_site_in_the_perfect_film": "InGaZn2", "atoms_within_4_Å_of_the_defect_or_described_below,_by_their_numbers_in_this_cell,_xyz_in_Å": "the vacant site: -0.34 0.21 -0.21; H 161: 0.00 0.00 0.00; Zn 42: 1.26 0.66 -1.01; Zn 59: -0.40 0.54 1.62; In 14: -0.87 -1.73 -1.17; Ga 32: -1.76 1.54 -1.51; O 84: -2.31 -0.21 -1.47; O 132: -0.08 2.23 -1.64; O 143: -0.49 -1.45 2.25; O 75: 0.50 -0.98 -2.55; O 151: -2.50 0.60 1.66; O 123: -0.29 2.56 1.46; O 91: 2.73 -0.93 -0.39; O 146: 2.21 2.06 0.02; O 155: 1.30 0.42 2.97; O 142: 0.49 -3.23 -0.36; Zn 57: -2.82 -1.38 1.42; O 81: -2.03 -2.68 0.29; Zn 51: 0.76 3.44 0.07; Zn 41: 2.20 -2.64 0.40; Zn 56: 2.71 1.29 1.77; O 94: -3.17 2.28 -0.50; Zn 43: 2.46 -1.03 -2.37; Ga 28: 1.16 -1.41 3.13; Zn 53: -0.50 -3.38 1.34; Zn 44: -4.08 0.55 0.34; O 147: 2.58 0.94 -2.71; In 7: -2.39 3.27 1.30", "nuclei": [{"nucleus": "²H of atom 161", "is": "an H on metal", "neighbours_(and_how_many_O_each_metal_has)": "Zn at 1.74 Å (5 O), Zn at 1.76 Å (4 O), In at 2.27 Å (5 O); nearest O at 2.72 and 2.74 Å", "C_Q_MHz": {"r²SCAN": 0.04, "LAK": 0.041, "HSE06": 0.043}, "η": {"r²SCAN": 0.89, "LAK": 0.9, "HSE06": 0.89}}, {"nucleus": "¹⁷O of atom 84", "is": "the most changed O within 4 Å", "neighbours_(and_how_many_O_each_metal_has)": "Ga at 1.84 Å (4 O), In at 2.11 Å (5 O), In at 2.17 Å (5 O)", "from_the_defect_Å": 2.37, "in_the_perfect_film": "Ga at 1.89 Å (5 O), In at 2.07 Å (5 O), In at 2.13 Å (6 O)", "moved_from_there_Å": 0.24, "in_the_perfect_film_in_r²SCAN": {"C_Q_MHz": -1.21, "η": 0.73}, "C_Q_MHz": {"r²SCAN": 2.7, "LAK": 2.54, "HSE06": 2.86}, "η": {"r²SCAN": 0.9, "LAK": 0.97, "HSE06": 0.81}}, {"nucleus": "⁶⁷Zn of atom 42", "is": "the nearest metal to an H on metal", "neighbours": "O at 1.98, 2.16, 2.17, 2.25 and 2.37 Å; H at 1.74 Å; nearest metal Zn at 2.48 Å", "from_the_defect_Å": 1.74, "in_the_perfect_film": "O at 1.94, 1.97, 2.10, 2.20 and 2.30 Å; nearest metal Zn at 2.48 Å", "moved_from_there_Å": 0.13, "in_the_perfect_film_in_r²SCAN": {"C_Q_MHz": -19.3, "η": 0.85}, "C_Q_MHz": {"r²SCAN": -9.1, "LAK": 9.4, "HSE06": 9.6}, "η": {"r²SCAN": 0.98, "LAK": 0.99, "HSE06": 0.98}}], "other_atoms_within_4_Å": {"columns": "the atom (and its neighbours), its distance from the defect in Å, C_Q in MHz in the perfect film in r²SCAN, the same here in r²SCAN, LAK and HSE06, and η here in r²SCAN", "rows": ["Zn 59 (4 O and 1 H, was 5 O) 1.76 10.0 -15.0 -15.3 -15.2 0.88", "In 14 (5 O and 1 H, was 6 O) 2.23 210 335 334 352 0.50", "Ga 32 (4 O, was 5 O) 2.34 21.4 -18.7 -18.8 -19.6 0.55", "O 132 (Ga2Zn2) 2.49 3.72 3.87 3.66 4.04 0.81", "O 143 (GaZn4) 2.72 -1.56 1.14 1.14 1.18 0.95", "O 75 (InZn3, was InZn2) 2.76 3.50 3.91 3.62 4.12 0.09", "O 151 (Zn4) 2.88 -3.29 -2.58 -2.47 -2.66 0.52", "O 123 (InZn3) 2.88 1.79 1.72 1.73 1.67 0.33", "O 91 (InZn3) 2.91 3.07 3.12 2.98 3.24 0.04", "O 146 (Zn4) 3.02 -2.60 -2.40 -2.31 -2.43 0.43", "O 155 (InGaZn2) 3.27 2.21 2.32 2.14 2.47 0.82", "O 142 (InZn3) 3.29 -3.38 -3.20 -3.08 -3.22 0.27", "Zn 57 (5 O) 3.37 -22.0 -20.2 -20.4 -20.7 0.88", "O 81 (InZn3) 3.38 2.31 2.55 2.43 2.62 0.85", "Zn 51 (5 O) 3.43 16.9 25.6 26.3 25.9 0.30", "Zn 41 (4 O) 3.46 23.4 23.9 24.4 23.9 0.12", "Zn 56 (4 O) 3.48 16.5 16.5 17.0 16.8 0.15", "O 94 (InGa2Zn) 3.52 -2.17 2.28 2.18 2.38 0.82", "Zn 43 (4 O) 3.57 19.8 -20.0 -20.2 -20.7 0.69", "Ga 28 (4 O) 3.62 13.7 14.9 14.9 15.3 0.81", "Zn 53 (4 O) 3.67 -27.9 -29.5 -29.8 -30.9 0.59", "Zn 44 (4 O) 3.79 20.3 21.0 21.5 21.4 0.84", "O 147 (Zn4) 3.86 4.21 4.17 3.91 4.27 0.45", "In 7 (6 O) 3.98 212 216 215 227 0.32"]}, "run_times": ["r²SCAN ground state, with core levels and field gradients, in VASP, 2 runs (162 atoms): 397 to 672 s each on 16 vCPUs (AMD EPYC, Intel Xeon).", "LAK ground state, with core levels and field gradients, in VASP (162 atoms): 521 s on 16 vCPUs (AMD EPYC).", "HSE06 ground state, with core levels and field gradients, in VASP (162 atoms): 2,380 s on 16 vCPUs (AMD EPYC)."]}